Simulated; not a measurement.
{"series": "Permittivity and gap: rutile TiO₂ with 1 M for Ti and 2 F for O in 8 formula units, in the lowest arrangement found, stress-free", "what_changes": "M", "about": "These values are gathered from the members' own records, and the series may have further members that aren't given here. A pair of members is compared in the methods that have both. The methods disagree on it if two put it in opposite orders, each by more than any stated margin, and it's otherwise too close to tell if one is within that margin. Signs are counted likewise. A percentage is null where the mean size is within the margin. Agreement between methods doesn't show that they're right.", "quantities": [{"quantity": "1000 over the mean static permittivity", "methods_and_checks": ["DFT in VASP at 0 K, in small ordered cells, from structures that the learned potential PET-MAD proposed. Each functional has its own relaxations. A ferroelectric cell's permittivity is that of one frozen domain. So a dopant or strain that makes it more polar can lower it here, and yet raise it at room temperature, by bringing the Curie point nearer. No such permittivity has a check against measurements. Of the checks against measurements that bear on such cells, r²SCAN+rVV10 passed 1 and missed 3, as the members' records say. It missed the check of changes with doping and alloying. A doped cell is one arrangement in one shape of cell, either of which can decide the sign of a change. Undoped rutile TiO₂ is much too soft here. Its permittivity in r²SCAN+rVV10 is about 270 along a and 440 along c, against a measured 90 and 167 at room temperature, and 115 and 251 at 4 K (Samara and Peercy). So it probably turns polar too readily with strain or dopants. In PBEsol even the stress-free crystal distorts, by its vibration at (½, ½, ¼), which the real one doesn't."], "members": [{"member": "Ba", "note": "By formal charges, its ions' shifts give a polarisation in µC/cm² of 7.9 in r²SCAN+rVV10, 7.2 in PBEsol and 7.4 in the LDA. Its own record lists a doubt.", "r²SCAN+rVV10": 32.5, "PBEsol": 30.3, "LDA": 35.3}, {"member": "Be", "note": "By formal charges, its ions' shifts give a polarisation in µC/cm² of 14 in r²SCAN+rVV10, 15.2 in PBEsol and 13.3 in the LDA. Its own record lists a doubt.", "r²SCAN+rVV10": 12.7, "PBEsol": 12.4, "LDA": 12.9}, {"member": "Ca", "note": "By formal charges, its ions' shifts give a polarisation in µC/cm² of 14.9 in r²SCAN+rVV10, 15.8 in PBEsol and 15.7 in the LDA. Its own record lists a doubt.", "r²SCAN+rVV10": 14.6, "PBEsol": 14.2, "LDA": 15.9}, {"member": "Mg", "note": "Its own record lists a doubt.", "r²SCAN+rVV10": 8.9, "PBEsol": 4.5, "LDA": 10.9}, {"member": "Pb", "note": "By formal charges, its ions' shifts give a polarisation in µC/cm² of 5.2 in r²SCAN+rVV10, 4.7 in PBEsol and 4.4 in the LDA.", "r²SCAN+rVV10": 29.2, "PBEsol": 27.5, "LDA": 31.4}, {"member": "Sr", "note": "By formal charges, its ions' shifts give a polarisation in µC/cm² of 4.9 in r²SCAN+rVV10, 4.7 in PBEsol and 4.4 in the LDA. Its own record lists a doubt.", "r²SCAN+rVV10": 29.6, "PBEsol": 28.1, "LDA": 31.1}, {"member": "Zn", "r²SCAN+rVV10": 9.3, "PBEsol": 6.2, "LDA": 11.3}], "agreement": {"margin": 0.5, "all methods": {"on_each_member's_sign": {"agree": 7, "disagree": 0}, "on_each_pair's_order": {"agree": 19, "disagree": 0, "too_close_to_tell": 2}}, "PBEsol against r²SCAN+rVV10": {"on_each_member's_sign": {"agree": 7, "disagree": 0}, "on_each_pair's_order": {"agree": 19, "disagree": 0, "too_close_to_tell": 2}, "mean_difference": -1.94, "mean_absolute_difference_as_percent_of_the_mean_size": 9.9, "mean_absolute_difference_in_changes_between_members_as_percent_of_their_mean_size": 14.4}, "LDA against r²SCAN+rVV10": {"on_each_member's_sign": {"agree": 7, "disagree": 0}, "on_each_pair's_order": {"agree": 19, "disagree": 0, "too_close_to_tell": 2}, "mean_difference": 1.71, "mean_absolute_difference_as_percent_of_the_mean_size": 8.8, "mean_absolute_difference_in_changes_between_members_as_percent_of_their_mean_size": 7.9}}}, {"quantity": "the permittivity between fields of ±1 MV/cm along the most polarisable axis", "methods_and_checks": ["DFT in VASP at 0 K, in small ordered cells, from structures that the learned potential PET-MAD proposed. Each functional has its own relaxations. Of the checks against measurements that bear on such cells, r²SCAN+rVV10 passed none and missed 1, as the members' records say. A doped cell is one arrangement in one shape of cell, either of which can decide the sign of a change."], "members": [{"member": "Ba", "note": "Its own record lists a doubt.", "r²SCAN+rVV10": 31.9, "PBEsol": 33.9, "LDA": 29.1}, {"member": "Be", "note": "Its own record lists a doubt.", "r²SCAN+rVV10": 87.8, "PBEsol": 98.8, "LDA": 83.1}, {"member": "Ca", "note": "Its own record lists a doubt.", "r²SCAN+rVV10": 70.1, "PBEsol": 75.6, "LDA": 63.8}, {"member": "Mg", "note": "Its own record lists a doubt.", "r²SCAN+rVV10": 97.7, "PBEsol": 122.0, "LDA": 85.9}, {"member": "Pb", "r²SCAN+rVV10": 34.3, "PBEsol": 36.3, "LDA": 31.6}, {"member": "Sr", "note": "Its own record lists a doubt.", "r²SCAN+rVV10": 35.3, "PBEsol": 37.0, "LDA": 33.4}, {"member": "Zn", "r²SCAN+rVV10": 95.9, "PBEsol": 116.0, "LDA": 82.3}], "agreement": {"margin": 2.6, "all methods": {"on_each_member's_sign": {"agree": 7, "disagree": 0}, "on_each_pair's_order": {"agree": 17, "disagree": 0, "too_close_to_tell": 4}}, "PBEsol against r²SCAN+rVV10": {"on_each_member's_sign": {"agree": 7, "disagree": 0}, "on_each_pair's_order": {"agree": 18, "disagree": 0, "too_close_to_tell": 3}, "mean_difference": 9.51, "mean_absolute_difference_as_percent_of_the_mean_size": 14.7, "mean_absolute_difference_in_changes_between_members_as_percent_of_their_mean_size": 30.3}, "LDA against r²SCAN+rVV10": {"on_each_member's_sign": {"agree": 7, "disagree": 0}, "on_each_pair's_order": {"agree": 17, "disagree": 0, "too_close_to_tell": 4}, "mean_difference": -6.26, "mean_absolute_difference_as_percent_of_the_mean_size": 9.7, "mean_absolute_difference_in_changes_between_members_as_percent_of_their_mean_size": 15.2}}}, {"quantity": "the gap, in eV", "methods_and_checks": ["DFT in VASP at 0 K, in small ordered cells, from structures that the learned potential PET-MAD proposed. Each functional has its own relaxations, but for the hybrids and any G₀W₀, which are on the r²SCAN+rVV10 structures. Of the checks against measurements that bear on such cells, HSE06 passed 1 and missed none, as the members' records say. A doped cell is one arrangement in one shape of cell, either of which can decide the sign of a change."], "members": [{"member": "Ba", "note": "Its own record lists a doubt.", "r²SCAN+rVV10": 2.88, "PBEsol": 2.49, "LDA": 2.49, "HSE06": 4.07, "dielectric-dependent hybrid": 4.19}, {"member": "Be", "note": "Its own record lists a doubt.", "r²SCAN+rVV10": 2.58, "PBEsol": 2.26, "LDA": 2.19, "HSE06": 3.8, "dielectric-dependent hybrid": 3.66}, {"member": "Ca", "note": "Its own record lists a doubt.", "r²SCAN+rVV10": 2.59, "PBEsol": 2.22, "LDA": 2.19, "HSE06": 3.79, "dielectric-dependent hybrid": 3.69}, {"member": "Mg", "note": "Its own record lists a doubt.", "r²SCAN+rVV10": 2.52, "PBEsol": 2.15, "LDA": 2.14, "HSE06": 3.74, "dielectric-dependent hybrid": 3.62}, {"member": "Pb", "r²SCAN+rVV10": 2.22, "PBEsol": 2.06, "LDA": 1.88, "HSE06": 3.08, "dielectric-dependent hybrid": 3.2}, {"member": "Sr", "note": "Its own record lists a doubt.", "r²SCAN+rVV10": 2.98, "PBEsol": 2.63, "LDA": 2.61, "HSE06": 4.2, "dielectric-dependent hybrid": 4.3}, {"member": "Zn", "r²SCAN+rVV10": 2.53, "PBEsol": 2.16, "LDA": 2.14, "HSE06": 3.75, "dielectric-dependent hybrid": 3.56}], "agreement": {"margin": 0.02, "all methods": {"on_each_member's_sign": {"agree": 7, "disagree": 0}, "on_each_pair's_order": {"agree": 19, "disagree": 1, "too_close_to_tell": 1}}, "PBEsol against r²SCAN+rVV10": {"on_each_member's_sign": {"agree": 7, "disagree": 0}, "on_each_pair's_order": {"agree": 19, "disagree": 0, "too_close_to_tell": 2}, "mean_difference": -0.333, "mean_absolute_difference_as_percent_of_the_mean_size": 12.7, "mean_absolute_difference_in_changes_between_members_as_percent_of_their_mean_size": 26.5}, "LDA against r²SCAN+rVV10": {"on_each_member's_sign": {"agree": 7, "disagree": 0}, "on_each_pair's_order": {"agree": 19, "disagree": 0, "too_close_to_tell": 2}, "mean_difference": -0.38, "mean_absolute_difference_as_percent_of_the_mean_size": 14.5, "mean_absolute_difference_in_changes_between_members_as_percent_of_their_mean_size": 7.5}, "HSE06 against r²SCAN+rVV10": {"on_each_member's_sign": {"agree": 7, "disagree": 0}, "on_each_pair's_order": {"agree": 19, "disagree": 0, "too_close_to_tell": 2}, "mean_difference": 1.16, "mean_absolute_difference_as_percent_of_the_mean_size": 44.4, "mean_absolute_difference_in_changes_between_members_as_percent_of_their_mean_size": 37.9}, "dielectric-dependent hybrid against r²SCAN+rVV10": {"on_each_member's_sign": {"agree": 7, "disagree": 0}, "on_each_pair's_order": {"agree": 19, "disagree": 0, "too_close_to_tell": 2}, "mean_difference": 1.13, "mean_absolute_difference_as_percent_of_the_mean_size": 43.3, "mean_absolute_difference_in_changes_between_members_as_percent_of_their_mean_size": 52.3}}}]}